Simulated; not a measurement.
{"formula": "MgCu2Ga4", "space_group": "C2/m", "property": "electric field gradients and quadrupole couplings", "method": {"name": "r²SCAN", "program": "dft", "known_error": "In our tests on 74 crystals, 83 quadrupole couplings of various elements lay typically 10% from the measured ones, and within 25% four times in five, though small ones can be far off."}, "notes": ["The gradients are for atoms at rest. Vzz is the tensor's principal value of largest size. A coupling is the size of eQVzz/h, for the isotope's tabulated quadrupole moment Q (Stone, IAEA, INDC(NDS)-0833, 2021)."], "caution": "Some of these results are doubtful; see the notes after them.", "structure": {"cell": {"a": 8.352, "b": 6.234, "c": 4.869, "beta": 119.05}, "sites": [["Mg", "2a", 0, 0, 0], ["Cu", "4i", 0.4519, 0, 0.7053], ["Ga", "8j", 0.1871, 0.2064, 0.7057]], "relaxed_in": "r²SCAN", "starting_structure": "a calculated one from the Alexandria database"}, "values": {"sites": {"Mg": {"Vzz_1e21_V_per_m2": -1.2, "asymmetry": 0.81, "isotope": "25Mg", "quadrupole_coupling_size_MHz": 5.75, "highest_NQR_line_MHz": 1.57}, "Cu": {"Vzz_1e21_V_per_m2": -1.82, "asymmetry": 0.58, "Vzz_axis": "towards a neighbouring Cu", "isotope": "63Cu", "quadrupole_coupling_size_MHz": 9.66, "highest_NQR_line_MHz": 5.1}, "Ga": {"Vzz_1e21_V_per_m2": 2.63, "asymmetry": 0.41, "isotope": "69Ga", "quadrupole_coupling_size_MHz": 10.9, "highest_NQR_line_MHz": 5.59}}}, "ground_state": {"method": "r²SCAN", "program": "dft", "energy_above_hull_meV_per_atom": 130, "magnetic_order": "none"}, "notes_on_the_results": {"notes": ["By Löwdin's projections, Cu's d orbitals hold 9.73 electrons, and dxy + dx²−y² − (dxz + dyz)/2 − dz² is +0.01, with z along the axis of Vzz. These counts move charge from anions to cations, so they compare only between sites with like neighbours, and to about 0.03 electron. A positive imbalance makes Vzz more positive, but uneven p orbitals, which aren't counted, often outweigh it.", "At Mg and Ga, a coarser mesh of k-points may change the gradient by up to a quarter, or by 0.04 × 10²¹ V/m² where it is small.", "Where the asymmetry is near 1, Vzz's sign and axis say little."]}, "run_times": {"this_property": ["r²SCAN single point with electric field gradients, 2 runs (7 atoms): 16 s (1,755 k-points) and 45 s (3,825 k-points) on 16 vCPUs (Intel Xeon).", "r²SCAN single point (7 atoms, 810 k-points): 13 s on 16 vCPUs (Intel Xeon).", "Together these used 20 vCPU-minutes."]}}